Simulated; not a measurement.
{"formula": "Li3MnSbO6", "space_group": "C2", "property": "electric field gradients and quadrupole couplings", "method": {"name": "r²SCAN+U (U = 1.7 eV on Mn)", "program": "dft", "known_error": "In our tests on 74 crystals, none a known magnet or with a U, 83 quadrupole couplings lay typically 10% from the measured ones, but small ones can be far off, and in four salts with nearly degenerate d orbitals Fe's Mössbauer splittings were mostly 1.6 to 3 times too large."}, "notes": ["The gradients are for atoms at rest. Vzz is the tensor's principal value of largest size. A coupling is the size of eQVzz/h, for the isotope's tabulated quadrupole moment Q (Stone, IAEA, INDC(NDS)-0833, 2021). A site's number counts its element's sites in the structure's order.", "Spin–orbit coupling is left out, which can move the gradients at and beside Sb. In our tests it moved some heavy elements' by next to nothing, and Bi's in Bi₂Se₃ by over half.", "The gradients are those of the magnetic state, whose order, uneven filling of the orbitals or slight distortion can give a site a gradient or an asymmetry that the structure's symmetry forbids. Where it makes a site's atoms differ, the largest is given. An NQR line leaves out the hyperfine field of that order, which would split it.", "The remaining notes are on the crystal's structure and ground state.", "In our tests on oxides, the gap in r²SCAN with a U missed measured ones by 0.5 eV on average, and was about as often too wide as too narrow.", "r²SCAN+U can choose the wrong magnetic order, or give one to a crystal that really has none."], "caution": "Some of these results are doubtful; see the notes after them.", "structure": {"cell": {"a": 5.148, "b": 8.737, "c": 5.245, "beta": 111.95}, "sites": [["Li", "2a", 0, 0, 0], ["Li", "2a", 0, 0.3731, 0], ["Li", "2b", 0, 0.848, 0.5], ["Mn", "2b", 0, 0.5212, 0.5], ["Sb", "2b", 0, 0.1844, 0.5], ["O", "4c", 0.2136, 0.3611, 0.7262], ["O", "4c", 0.2373, 0.5222, 0.2892], ["O", "4c", 0.2396, 0.1722, 0.282]], "relaxed_in": "r²SCAN+U (U = 1.7 eV on Mn)", "starting_structure": "a calculated one from the Open Quantum Materials Database"}, "values": {"sites": {"Li1": {"Vzz_1e21_V_per_m2": 0.189, "asymmetry": 0.23, "isotope": "7Li", "quadrupole_coupling_size_MHz": 0.183, "highest_NQR_line_MHz": 0.092}, "Li2": {"Vzz_1e21_V_per_m2": 0.027, "asymmetry": 1.0, "isotope": "7Li", "quadrupole_coupling_size_MHz": 0.026, "highest_NQR_line_MHz": 0.015}, "Li3": {"Vzz_1e21_V_per_m2": 0.112, "asymmetry": 0.23, "isotope": "7Li", "quadrupole_coupling_size_MHz": 0.108, "highest_NQR_line_MHz": 0.055}, "Mn": {"Vzz_1e21_V_per_m2": 1.27, "asymmetry": 0.12, "isotope": "55Mn", "quadrupole_coupling_size_MHz": 10.1, "highest_NQR_line_MHz": 3.02}, "Sb": {"Vzz_1e21_V_per_m2": 6.69, "asymmetry": 0.71, "Vzz_axis": "at 78° to its shortest bond (to O)", "isotope": "121Sb", "quadrupole_coupling_size_MHz": 87.8, "highest_NQR_line_MHz": 24.4}, "O1": {"Vzz_1e21_V_per_m2": -7.13, "asymmetry": 0.79, "isotope": "17O", "quadrupole_coupling_size_MHz": 4.42, "highest_NQR_line_MHz": 1.21}, "O2": {"Vzz_1e21_V_per_m2": -8.5, "asymmetry": 0.6, "isotope": "17O", "quadrupole_coupling_size_MHz": 5.26, "highest_NQR_line_MHz": 1.49}, "O3": {"Vzz_1e21_V_per_m2": -6.58, "asymmetry": 0.95, "isotope": "17O", "quadrupole_coupling_size_MHz": 4.07, "highest_NQR_line_MHz": 1.09}}}, "ground_state": {"method": "r²SCAN+U", "program": "dft", "energy_above_hull_meV_per_atom": 46, "magnetic_order": "antiferromagnetic"}, "notes_on_the_results": {"notes": ["By Löwdin's projections, Sb's p orbital along the axis of Vzz holds 0.59 electrons, and the two across it 0.61 each on average. These counts move charge from anions to cations, so they compare only between sites with like neighbours, and to about 0.03 electron. In our tests an imbalance of under 0.2 electron followed the gradient poorly.", "Where the asymmetry is near 1, Vzz's sign and axis say little.", "The remaining notes are on the crystal's structure and ground state.", "Another structure of this formula, one from OQMD in space group C2 too but with its atoms arranged differently, lies 6 meV per atom below the crystal."]}, "run_times": {"this_property": ["r²SCAN+U single point with electric field gradients (22 atoms, 256 k-points, spin-polarised): 38 s on 16 vCPUs (Intel Xeon).", "r²SCAN+U single point (22 atoms, 256 k-points, spin-polarised): 50 s on 16 vCPUs (Intel Xeon).", "Together these used 23 vCPU-minutes."]}}